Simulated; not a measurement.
{"formula": "CdIn2S4", "space_group": "Fd-3m", "property": "the gap and the moments in a hybrid functional", "method": {"name": "a hybrid functional, starting from the crystal as relaxed in r²SCAN", "program": "dft", "settings": {"hybrid": "r2SCANh"}, "run_in": "r²SCANh", "as_run": ["The DFT code calculated the crystal as relaxed in r²SCAN, with no atom moved, in r²SCANh, which has 10% exact exchange at every range, with the rest of exchange and correlation from r²SCAN."], "in_general": "Bands and any moments are made self-consistent in the hybrid from the ground state's magnetic order, with atoms held and without spin–orbit coupling. The less a crystal screens, the more exact exchange it needs. In our tests against 125 nonmagnetic solids' measured gaps, HSE06 was mostly nearer where PBE0 gave under 5 eV, which averaged 0.5 too wide. PBE0 was nearer above. Beyond 6.5 eV both fell short. The DFT code gives the levels and the moments, and our own scripts find the band edges among them.", "caveats": ["It is calculated as a normal spinel, with all the Cd on the tetrahedral sites. Real samples can be partly inverted."]}, "notes": ["The DFT code calculated the crystal as relaxed in r²SCAN, with no atom moved, in r²SCANh, which has 10% exact exchange at every range, with the rest of exchange and correlation from r²SCAN."], "values": {"band_gap_by_r²SCANh_in_eV": 2.34}, "structure": {"origin_choice": 2, "cell": {"a": 10.918}, "sites": [["Cd", "8a", 0.125, 0.125, 0.125], ["In", "16d", 0.5, 0.5, 0.5], ["S", "32e", 0.2595, 0.2595, 0.2595]], "relaxed_in": "r²SCAN", "starting_structure": "a measured one from the Crystallography Open Database"}, "notes_on_the_results": {"notes": ["Band gap (r²SCANh): 2.34 eV, indirect, from a point near k = (0.6, 0.6, 0) to Γ. The least direct gap is 2.46 eV, at Γ. r²SCAN's own gap is 1.77 eV, and its least direct gap is 1.89 eV. Here k is in the reciprocal axes of the conventional cell."]}, "run_times": {"this_calculation": ["r²SCANh single point with band energies (14 atoms, 3×3×3 k-mesh, bands at 4 k-points): 2.5 min on 16 vCPUs (AMD EPYC)."]}}